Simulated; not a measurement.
{"step": "CH3CH* → CH3C* + H*", "face": "IrAl(110)", "about": "Part of a network of reactions for the thermal atomic layer deposition of IrAl on itself. The slab was cut from the crystal at rev-vdW-DF2's lattice (a = 3.006 Å), and is 6.5 Å thick, with its lowest 50% of atoms held and Al and Ir outermost. In rev-vdW-DF2 it had the lowest surface energy, by only 1 to 3%, of 8 endings of 5 low-index faces that aren't polar, each in its smallest cell, at chemical potentials midway between those of the film's equilibria with its two neighbouring solids. In rev-vdW-DF2's tests of this slab with Cl, CO and an adatom, a finer k-mesh than the energies' moved an energy of adsorption by up to 0.04 eV (2.2%), a wider cell (where the site was the same) by 0.02 eV (1.0%), and more held layers by 0.08 eV (4.1%), where the percentages are of those energies' mean size.", "method": "Plane-wave PAW DFT in our DFT code. rev-vdW-DF2 made the structures and vibrations, from starts that learned potentials proposed, and r²SCAN+rVV10, optB88-vdW and RPBE are single points on those structures. optB88-vdW is close kin to rev-vdW-DF2, so their agreement shows little, and RPBE has no dispersion, so it binds large fragments too weakly. A star marks what is adsorbed. Each fragment is alone in its cell on a clean face, where a film that grows is crowded and rough. Energies are electronic, with no zero-point energy unless they say so. The slab is Al32Ir32, with its lowest 32 atoms held, in a cell of 1.02 nm² by 22.5 Å, with a dipole correction. Its k-mesh is 2×2 shifted for structures and 3×3 for energies, which are extrapolated from a Gaussian smearing of 0.2 eV. Each energy had a search for lower electronic states. rev-vdW-DF2's also tested for a magnet, and the other methods have spin only where it found one. Wavenumbers are with the slab held still, so by the reduced mass the stretch of a bond to one of its atoms is too low, by up to about half where that atom is much the lighter. Reactants and products are each at their lowest found, and apart, from runs that aren't among those timed here. Atoms count as bonded within 1.22 times the sum of their covalent radii plus 0.1 Å, and hollows of different stacking aren't told apart.", "search": "The learned potential PET-MAD began 18 scans and 40 guesses with the bonds half made, and refined the lowest, which it also tried at 24 other places. Another learned potential climbed from 32 copies of the lowest tops. DFT tried 3 of the lowest paths, and a lower one may exist. Moves between sites and conformers are taken to be faster than the step. One calculator jumped between all these structures, which is the likely cause of any warning on its trajectory's energy.", "known_errors": ["Against 15 barriers of small molecules on Ru, Rh, Ir and NiAl, derived from measurements (three are those of functionals that match molecular beams, one of them RPBE), the mean absolute error was 0.41 eV (46% of the mean size) in rev-vdW-DF2, 0.50 (55%) in r²SCAN+rVV10, 0.35 (39%) in optB88-vdW and 0.16 (18%) in RPBE. On average rev-vdW-DF2 put the 7 from the gas 0.56 eV (77%) too low, the 5 splittings on the surface 0.29 eV (31%) too low and the 3 recombinations 0.28 eV (22%) too high. In rev-vdW-DF2, 29 differences between them of over 0.2 eV (0.87 on average) were 58% off, and 86% had the right sign. So rev-vdW-DF2 missed our pass mark (0.2 eV and 25%, with differences under 50% off and 85% right in sign). RPBE met it. Trends between faces are barely tested. No measured case had a halogen, a precursor or a large ligand, or was on Mo or a silicide.", "A random 162 steps were searched again on PET-MAD alone, about three times as hard and from another seed. In rev-vdW-DF2 its top was over 0.1 eV lower (about 14% of a typical barrier) in 24, and that much higher in 11. Only 10 of the lower ones were converged saddles that lead to the products, and those were at most 0.5 eV lower.", "As a test of the program alone, VASP made r²SCAN+rVV10 single points on the same structures for 1099 steps of smaller fragments without spin. Its barriers differed from our DFT code's by a mean 0.004 eV (0.6% of their mean size), and by at most 0.03."], "outcome": "The top is a saddle that was converged on DFT's forces, with a negative curvature along its mode. DFT relaxations from its two sides gave the structures before and after it. Those could stop at 0.05 eV/Å, so either may be a shelf and no true minimum.", "top_above_the_reactants_eV": {"rev-vdW-DF2": 0.56, "r²SCAN+rVV10": 0.59, "optB88-vdW": 0.57, "RPBE": 0.66, "range": "0.10 eV, 17% of their mean size (0.03 eV without RPBE)"}, "reaction_energy_eV": {"rev-vdW-DF2": -0.49, "r²SCAN+rVV10": -0.58, "optB88-vdW": -0.43, "RPBE": -0.51, "range": "0.15 eV, 30% of their mean size (0.15 eV without RPBE)", "signs": "agree"}, "rates": {"about": "By transition-state theory, at kT/h over the highest in free energy of the top and the two sides, with no tunnelling, diffusion or count of equivalent paths. Where two fragments meet, a constant is per site, and is to be multiplied by both coverages. The adsorbate's atoms vibrate harmonically on a rigid slab, with imaginary modes and those under 50 cm⁻¹ raised to that, which understates the entropy of what is loosely bound.", "°C": [200, 300, 400], "forward": {"rev-vdW-DF2_zero_point_change_to_the_top_eV": -0.12, "rev-vdW-DF2_prefactor_over_the_top_at_300_°C_per_s": "6.7e+12", "log10_rate_constant_per_s": {"rev-vdW-DF2": [8.1, 8.9, 9.6], "r²SCAN+rVV10": [7.7, 8.7, 9.4], "optB88-vdW": [8.0, 8.9, 9.6], "RPBE": [7.0, 8.1, 8.8], "range": [1.1, 0.8, 0.8], "range_without_RPBE": [0.4, 0.2, 0.2]}}, "backward": {"rev-vdW-DF2_zero_point_change_to_the_top_eV": 0.01, "rev-vdW-DF2_prefactor_over_the_top_at_300_°C_per_s": "4.2e+11", "log10_rate_constant_per_s": {"rev-vdW-DF2": [0.3, 2.2, 3.6], "r²SCAN+rVV10": [-1.0, 1.2, 2.7], "optB88-vdW": [0.9, 2.7, 4.0], "RPBE": [-1.0, 1.2, 2.7], "range": [1.9, 1.5, 1.3], "range_without_RPBE": [1.9, 1.5, 1.3]}}}, "in_rev-vdW-DF2": {"apart": {"CH3CH*": "C to 1 Al and 2 Ir; H to 1 Al", "CH3C*": "C to 2 Ir", "H*": "H to 1 Ir"}, "along_the_path": {"before": {"eV_against_the_top_on_the_structures_mesh": 0.0, "parting_C1–H2_Å": 1.29, "bonded": "C to 1 Al and 2 Ir; H to 1 Ir"}, "top": {"eV_against_the_top_on_the_structures_mesh": 0.0, "parting_C1–H2_Å": 1.4, "bonded": "C to 1 Al and 2 Ir; H to 1 Ir"}, "after": {"eV_against_the_top_on_the_structures_mesh": -0.6, "parting_C1–H2_Å": 2.46, "bonded": "C to 1 Al and 2 Ir; H to 1 Ir"}}, "at_the_top": {"bonds_to_the_slab_Å": {"C1–Al(s)": [1.97], "C1–Ir(s)": [2.11, 2.29], "H2–Ir(s)": [1.68]}, "own_bonds_Å": {"C1–H2": 1.4, "C1–C3": 1.52, "C3–H4": 1.1, "C3–H5": 1.1, "C3–H6": 1.1}, "bader_charge_e": -0.77, "bader_charges_e": {"C1": -0.83, "H2": -0.03, "C3": 0.05, "H4": 0.01, "H5": 0.02, "H6": 0.01}, "work_function_eV": {"clean": 5.22, "with_it": 4.83}, "d_band_centre_of_the_bonded_atoms_when_clean_eV": -1.69, "largest_move_of_a_slab_atom_Å": 0.24, "wavenumbers_cm-1": "200i 132 218 245 292 359 509 609 983 1000 1044 1346 1408 1418 1927 2901 2952 2989", "structure_Å": "C1 0.00 0.00 1.23; H2 -0.33 -1.34 1.45; C3 0.28 0.18 2.71; H4 1.20 -0.34 3.03; H5 0.41 1.25 2.93; H6 -0.55 -0.20 3.34; Al(s) -1.35 0.82 0.07; Ir(s) 1.49 0.55 -0.16; Ir(s) -0.14 -1.82 -0.15"}}, "run_times": ["a search for a fragment's poses with the learned potential PET-MAD (70 atoms): 140 s on 16 vCPUs (Intel Xeon).", "a search for a step's saddles with the learned potential PET-MAD (70 atoms): 844 s on 16 vCPUs (Intel Xeon).", "rev-vdW-DF2 search for a saddle and its ends in our DFT code, with the learned potential PET-MAD choosing the steps, 2 runs (70 atoms): 202 to 417 s each on 16 vCPUs (AMD EPYC).", "rev-vdW-DF2 relaxation of a slab in our DFT code (64 atoms): 18 s on 16 vCPUs (AMD EPYC).", "rev-vdW-DF2 single point on a slab in our DFT code, with a search for lower electronic states, 3 runs (64 to 70 atoms): 18 to 173 s each on 16 vCPUs (AMD EPYC).", "r²SCAN+rVV10 single point on a slab in our DFT code, with a search for lower electronic states, 2 runs (64 to 70 atoms): 67 to 81 s each on 16 vCPUs (AMD EPYC).", "optB88-vdW single point on a slab in our DFT code, with a search for lower electronic states, 2 runs (64 to 70 atoms): 24 to 45 s each on 16 vCPUs (AMD EPYC, Intel Xeon).", "RPBE single point on a slab in our DFT code, with a search for lower electronic states, 2 runs (64 to 70 atoms): 18 to 60 s each on 16 vCPUs (AMD EPYC, Intel Xeon).", "searches for saddles and their ends with a learned potential, and not DFT (70 atoms): 17 s on one shared H100.", "rev-vdW-DF2 force constants of an adsorbate by finite differences in our DFT code (70 atoms): 374 s on 16 vCPUs (AMD EPYC)."]}